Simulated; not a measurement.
{"material": "amorphous B₁O₀.₃₃N₀.₇₈ on Si", "family": "amorphous insulators on silicon, germanium and other cubic channels", "design": {"channel": "Si", "host": "B", "guest": null, "share": 0.2, "nitrogen": 0.7}, "what": "one periodic stack of amorphous B₁O₀.₃₃N₀.₇₈ and Si(001), with two interfaces", "formula": "B81N71O31Si88", "method": "A stack is periodic, with two abrupt interfaces on Si(001), and has no native oxide, interlayer, hydrogen or fixed charge. The insulator has just enough extra anions to take the electrons of the faces' cut bonds. The insulator was melted and quenched between the faces by the learned potential PET-MAD, with every mass set to 25 u, under restraints that keep the channel whole, its back bonds free of anions, the anions apart and the film unpolarised. Then r²SCAN relaxed it for up to about eight steps at one k-point, with the channel's inner planes held, and lined up the two sides by the potentials at their atoms. The insulator's edges are medians over 6 cells of the glass alone, which PET-MAD quenched and r²SCAN relaxed. They are from PBE0 with 1/ε∞ of exact exchange, in one snapshot of PET-MAD's zero-point and 300 K vibrations. The channel's edges are HSE06's at r²SCAN's lattice, with the valence edge raised as spin–orbit coupling raises r²SCAN's. The code is our DFT code, but for the channel's lattice and spin–orbit shift and the glass's ε∞, which are VASP's.", "check_against_measurements": {"summary": "This method failed its check, against internal photoemission from one group on 12 channels and photoemission from seven groups on silicon. Between channels, a change in the insulator's conduction edge over the channel's valence edge was 0.68 eV off (root mean square), where 0.5 was allowed and predicting no change gives 0.70. A change of insulator was 0.69 eV off for electrons, against 0.64, and 0.87 for holes, against 0.92. Without silica, both were about twice as far off as predicting no change. Against internal photoemission, the conduction edges of insulators other than silica lay 0.5 eV too low on silicon, on average, and 0.5 eV too high on germanium. Barriers for holes were 0.7 eV too high on average, and Al₂O₃'s and HfO₂'s on silicon 0.9 to 2.3 eV too high. Nine of the alloy channels weren't compared, SiGe among them. The channel's gap, which the barrier for electrons subtracts, is unchecked, as are the density, the permittivity and the bonds.", "properties": {}}, "caveats": ["The potential feels no long-range field, and it sets where the ions near the interface end up, and so the interface's dipole. Melting eight pairs again in r²SCAN moved their mean barriers by up to 0.7 eV, and the standard errors leave that out.", "A stack has a gap if r²SCAN gives it over 0.3 eV at its one k-point. The others are averaged in, and the mean is unsound if they are the majority.", "By our own rule, a cell is partly crystallised if its cations' strongest Bragg peak is over half a perfect crystal's. Glassy ones have 0.15 to 0.4 of it, and some lie between.", "The hybrid's gaps of these glasses can miss those of real films by about 2 eV either way. Silica's is 9.9 eV against a measured 8.9 (Afanas'ev and Stesmans, 2000)."], "this_stack": {"electron_barrier_ev": null, "hole_barrier_ev": null, "r2scan_gap_at_one_k_point_ev": 0.011}, "mean_of_all_stacks": {"electron_barrier_ev": null, "hole_barrier_ev": null, "percent_with_a_gap": 0.0}, "partly_crystallised": false, "strongest_bragg_peak_of_the_cations": 0.153, "mean_atom_of_the_channel_faces": {"bonds_to_insulator_anions": 1.875, "bonds_to_insulator_cations": 0.188, "bonds_along_the_face": 0.0, "share_with_under_four_bonds": 0.062}, "largest_force_left_ev_angstrom": 0.089, "quench_ps": 13.8, "structure_from_learned_potential": {"lattice_angstrom": [[10.88, 0.0, 0.0], [0.0, 10.88, 0.0], [0.0, 0.0, 32.472]], "sites_fractional": [["Si", 0.9864, 0.9905, 0.4218], ["Si", 0.2823, 0.2852, 0.4141], ["Si", 0.9788, 0.4866, 0.4134], ["Si", 0.2598, 0.7475, 0.424], ["Si", 0.4635, 0.9747, 0.4187], ["Si", 0.7864, 0.2754, 0.4085], ["Si", 0.5076, 0.5009, 0.4172], ["Si", 0.7739, 0.7743, 0.4254], ["Si", 0.1286, 0.3811, 0.3741], ["Si", 0.3723, 0.1246, 0.3762], ["Si", 0.1227, 0.8676, 0.3818], ["Si", 0.3779, 0.6273, 0.3775], ["Si", 0.6335, 0.3838, 0.3727], ["Si", 0.8876, 0.1217, 0.3738], ["Si", 0.6281, 0.8775, 0.3817], ["Si", 0.8685, 0.6337, 0.3764], ["Si", 0.007, 0.2514, 0.3335], ["Si", 0.2446, 0.9958, 0.3368], ["Si", 0.0017, 0.7511, 0.3359], ["Si", 0.254, 0.5059, 0.3342], ["Si", 0.5027, 0.2499, 0.3354], ["Si", 0.7482, 0.0008, 0.3361], ["Si", 0.5042, 0.7537, 0.3367], ["Si", 0.7537, 0.5081, 0.3327], ["Si", 0.125, 0.125, 0.2932], ["Si", 0.375, 0.375, 0.2932], ["Si", 0.125, 0.625, 0.2932], ["Si", 0.375, 0.875, 0.2932], ["Si", 0.625, 0.125, 0.2932], ["Si", 0.875, 0.375, 0.2932], ["Si", 0.625, 0.625, 0.2932], ["Si", 0.875, 0.875, 0.2932], ["Si", 0.0, 0.0, 0.2513], ["Si", 0.25, 0.25, 0.2513], ["Si", 0.0, 0.5, 0.2513], ["Si", 0.25, 0.75, 0.2513], ["Si", 0.5, 0.0, 0.2513], ["Si", 0.75, 0.25, 0.2513], ["Si", 0.5, 0.5, 0.2513], ["Si", 0.75, 0.75, 0.2513], ["Si", 0.125, 0.375, 0.2094], ["Si", 0.375, 0.125, 0.2094], ["Si", 0.125, 0.875, 0.2094], ["Si", 0.375, 0.625, 0.2094], ["Si", 0.625, 0.375, 0.2094], ["Si", 0.875, 0.125, 0.2094], ["Si", 0.625, 0.875, 0.2094], ["Si", 0.875, 0.625, 0.2094], ["Si", 0.0, 0.25, 0.1675], ["Si", 0.25, 0.0, 0.1675], ["Si", 0.0, 0.75, 0.1675], ["Si", 0.25, 0.5, 0.1675], ["Si", 0.5, 0.25, 0.1675], ["Si", 0.75, 0.0, 0.1675], ["Si", 0.5, 0.75, 0.1675], ["Si", 0.75, 0.5, 0.1675], ["Si", 0.125, 0.125, 0.1256], ["Si", 0.375, 0.375, 0.1256], ["Si", 0.125, 0.625, 0.1256], ["Si", 0.375, 0.875, 0.1256], ["Si", 0.625, 0.125, 0.1256], ["Si", 0.875, 0.375, 0.1256], ["Si", 0.625, 0.625, 0.1256], ["Si", 0.875, 0.875, 0.1256], ["Si", 0.9975, 0.002, 0.0832], ["Si", 0.2538, 0.2444, 0.0845], ["Si", 0.9996, 0.4989, 0.0827], ["Si", 0.2519, 0.7489, 0.0838], ["Si", 0.5041, 0.999, 0.0807], ["Si", 0.7486, 0.2487, 0.0809], ["Si", 0.5008, 0.4997, 0.0842], ["Si", 0.7539, 0.7479, 0.0852], ["Si", 0.1282, 0.3681, 0.0436], ["Si", 0.3743, 0.1241, 0.039], ["Si", 0.124, 0.8733, 0.0441], ["Si", 0.3811, 0.6281, 0.0421], ["Si", 0.619, 0.3751, 0.0402], ["Si", 0.8779, 0.1266, 0.0368], ["Si", 0.6404, 0.8708, 0.0403], ["Si", 0.8718, 0.6252, 0.0416], ["Si", 0.0318, 0.2299, 0.997], ["Si", 0.2265, 0.0108, 0.0009], ["Si", 0.9937, 0.7578, 0.0013], ["Si", 0.2747, 0.4754, 0.0058], ["Si", 0.4776, 0.2704, 0.9962], ["Si", 0.7981, 0.9589, 0.9987], ["Si", 0.5304, 0.7279, 0.9999], ["Si", 0.7274, 0.5195, 0.0002], ["B", 0.4858, 0.9557, 0.884], ["B", 0.026, 0.3792, 0.5096], ["N", 0.1213, 0.2319, 0.6664], ["N", 0.0982, 0.0445, 0.5565], ["N", 0.5053, 0.2836, 0.8641], ["N", 0.0651, 0.8046, 0.5908], ["B", 0.5392, 0.1063, 0.4896], ["N", 0.5209, 0.234, 0.4781], ["B", 0.4332, 0.6101, 0.6492], ["O", 0.2216, 0.1773, 0.6012], ["B", 0.8589, 0.6968, 0.8203], ["N", 0.4816, 0.012, 0.9243], ["N", 0.5573, 0.3845, 0.6015], ["B", 0.4409, 0.1454, 0.578], ["B", 0.4203, 0.3952, 0.6786], ["B", 0.0829, 0.7539, 0.7059], ["N", 0.2162, 0.2619, 0.463], ["B", 0.1082, 0.5241, 0.7247], ["B", 0.0913, 0.9459, 0.7355], ["B", 0.6389, 0.3071, 0.6973], ["N", 0.287, 0.9301, 0.9589], ["N", 0.9085, 0.4448, 0.5111], ["B", 0.8669, 0.1386, 0.8063], ["B", 0.3828, 0.6729, 0.5767], ["N", 0.0797, 0.9453, 0.9246], ["B", 0.0547, 0.9554, 0.5924], ["B", 0.3053, 0.7163, 0.5073], ["O", 0.0657, 0.0864, 0.4526], ["B", 0.6897, 0.646, 0.468], ["B", 0.5588, 0.394, 0.767], ["N", 0.1334, 0.4533, 0.4986], ["B", 0.5288, 0.776, 0.6994], ["O", 0.9818, 0.2763, 0.7232], ["B", 0.009, 0.2088, 0.6891], ["B", 0.8421, 0.0397, 0.5808], ["B", 0.8933, 0.3837, 0.9543], ["O", 0.6207, 0.616, 0.9848], ["B", 0.9605, 0.882, 0.9315], ["O", 0.8371, 0.6973, 0.7222], ["N", 0.1267, 0.7887, 0.6655], ["B", 0.9654, 0.3931, 0.7381], ["B", 0.5975, 0.3707, 0.8484], ["B", 0.7365, 0.0945, 0.5385], ["B", 0.2245, 0.0858, 0.57], ["B", 0.6622, 0.9158, 0.7405], ["N", 0.6588, 0.4664, 0.8687], ["N", 0.8955, 0.603, 0.7878], ["B", 0.5626, 0.7914, 0.9171], ["B", 0.4187, 0.9159, 0.9508], ["B", 0.0027, 0.1244, 0.5357], ["N", 0.3375, 0.8493, 0.5144], ["O", 0.1615, 0.0727, 0.8354], ["N", 0.8608, 0.4651, 0.7237], ["B", 0.6468, 0.2731, 0.4704], ["B", 0.2366, 0.376, 0.4889], ["B", 0.3573, 0.9006, 0.5558], ["N", 0.5285, 0.317, 0.6737], ["N", 0.37, 0.3726, 0.9765], ["O", 0.9025, 0.8275, 0.8994], ["B", 0.006, 0.5317, 0.7955], ["N", 0.1197, 0.111, 0.978], ["N", 0.2195, 0.5134, 0.9574], ["O", 0.8831, 0.8211, 0.8147], ["N", 0.5807, 0.5664, 0.4599], ["B", 0.64, 0.0957, 0.6174], ["N", 0.7004, 0.3781, 0.4871], ["N", 0.6997, 0.0593, 0.6569], ["N", 0.9884, 0.3021, 0.9496], ["N", 0.8798, 0.3789, 0.4366], ["B", 0.4323, 0.3292, 0.4704], ["B", 0.1381, 0.5722, 0.475], ["O", 0.0716, 0.6788, 0.9669], ["N", 0.1191, 0.4634, 0.6839], ["B", 0.7918, 0.7599, 0.894], ["N", 0.5344, 0.4778, 0.5392], ["N", 0.9417, 0.6627, 0.538], ["O", 0.7938, 0.908, 0.7409], ["B", 0.5714, 0.1085, 0.9324], ["N", 0.5022, 0.6975, 0.731], ["B", 0.1017, 0.0755, 0.9351], ["O", 0.0504, 0.3683, 0.8794], ["N", 0.4165, 0.5776, 0.6058], ["B", 0.544, 0.5277, 0.5942], ["N", 0.3603, 0.5272, 0.8305], ["B", 0.3846, 0.9085, 0.4782], ["O", 0.3522, 0.6393, 0.8945], ["B", 0.0555, 0.2833, 0.9104], ["N", 0.4326, 0.5293, 0.683], ["N", 0.3362, 0.4178, 0.8975], ["B", 0.3848, 0.8282, 0.6322], ["B", 0.7906, 0.1523, 0.6708], ["N", 0.0069, 0.8444, 0.728], ["B", 0.0615, 0.4927, 0.8729], ["O", 0.0507, 0.5826, 0.4447], ["O", 0.8804, 0.8861, 0.4368], ["O", 0.6769, 0.1061, 0.9068], ["O", 0.7143, 0.1974, 0.4445], ["B", 0.9728, 0.0331, 0.6444], ["B", 0.6024, 0.7344, 0.627], ["N", 0.5292, 0.0443, 0.8507], ["N", 0.6152, 0.355, 0.805], ["B", 0.8308, 0.3975, 0.4785], ["N", 0.3613, 0.8617, 0.4369], ["B", 0.3108, 0.4294, 0.9407], ["B", 0.1848, 0.3477, 0.6755], ["N", 0.3262, 0.1871, 0.8673], ["N", 0.3507, 0.0405, 0.5633], ["N", 0.8736, 0.0858, 0.5394], ["B", 0.3573, 0.7624, 0.8882], ["O", 0.3157, 0.9065, 0.653], ["N", 0.5943, 0.9573, 0.7737], ["B", 0.4672, 0.5789, 0.7241], ["N", 0.3751, 0.8053, 0.5874], ["B", 0.4086, 0.5084, 0.5236], ["B", 0.8578, 0.5913, 0.7437], ["B", 0.4075, 0.514, 0.7954], ["B", 0.201, 0.1426, 0.8677], ["N", 0.8017, 0.6641, 0.8593], ["N", 0.5199, 0.1561, 0.614], ["N", 0.4812, 0.7417, 0.6535], ["B", 0.8505, 0.9375, 0.8276], ["N", 0.4111, 0.3738, 0.4281], ["N", 0.0394, 0.2376, 0.5101], ["N", 0.6853, 0.7773, 0.9149], ["N", 0.9249, 0.9836, 0.6075], ["N", 0.6111, 0.8807, 0.6996], ["B", 0.0775, 0.7334, 0.6298], ["O", 0.0758, 0.5769, 0.9035], ["B", 0.3503, 0.5313, 0.8731], ["N", 0.2298, 0.673, 0.4724], ["N", 0.062, 0.4591, 0.7611], ["B", 0.6637, 0.9286, 0.6629], ["O", 0.0295, 0.6123, 0.6319], ["N", 0.7609, 0.284, 0.6775], ["B", 0.8668, 0.5724, 0.5203], ["B", 0.1574, 0.1432, 0.6354], ["B", 0.2035, 0.8929, 0.9256], ["O", 0.1, 0.0123, 0.771], ["N", 0.7144, 0.076, 0.5821], ["N", 0.472, 0.8248, 0.8809], ["O", 0.6677, 0.8422, 0.6288], ["B", 0.6626, 0.0492, 0.8698], ["N", 0.3591, 0.4109, 0.4983], ["O", 0.1123, 0.6491, 0.7266], ["B", 0.8769, 0.8188, 0.7325], ["B", 0.0688, 0.0376, 0.81], ["B", 0.1221, 0.5882, 0.9425], ["B", 0.1861, 0.9171, 0.6667], ["O", 0.5606, 0.1981, 0.9609], ["B", 0.1067, 0.1911, 0.4744], ["B", 0.3822, 0.3065, 0.8794], ["N", 0.117, 0.1694, 0.9031], ["N", 0.1099, 0.0113, 0.637], ["N", 0.9219, 0.1183, 0.6734], ["B", 0.7012, 0.2919, 0.7785], ["O", 0.6312, 0.6277, 0.6059], ["N", 0.488, 0.8055, 0.9561], ["O", 0.2464, 0.8249, 0.8933], ["O", 0.181, 0.9691, 0.7074], ["B", 0.0007, 0.7335, 0.5623], ["O", 0.6487, 0.0798, 0.5094], ["O", 0.4459, 0.2502, 0.5531], ["N", 0.8042, 0.4566, 0.9607], ["N", 0.4684, 0.0098, 0.4718], ["N", 0.9358, 0.0408, 0.8214], ["B", 0.6381, 0.4961, 0.5014], ["B", 0.0209, 0.5082, 0.6552], ["B", 0.7271, 0.5611, 0.8649], ["N", 0.6383, 0.3262, 0.7397], ["N", 0.464, 0.4838, 0.7589], ["B", 0.8405, 0.3953, 0.6831], ["B", 0.5154, 0.3554, 0.5617], ["O", 0.0572, 0.5349, 0.8336], ["N", 0.3564, 0.6283, 0.5353], ["O", 0.915, 0.4358, 0.6512], ["N", 0.9087, 0.8701, 0.9742], ["B", 0.456, 0.1626, 0.8553], ["N", 0.8034, 0.2219, 0.7893], ["B", 0.6146, 0.9804, 0.8129], ["N", 0.7261, 0.9766, 0.8406], ["O", 0.3094, 0.3393, 0.674], ["N", 0.7387, 0.5947, 0.5052], ["B", 0.5376, 0.2862, 0.6303]]}, "structure_after_r2scan": {"lattice_angstrom": [[10.88, 0.0, 0.0], [0.0, 10.88, 0.0], [0.0, 0.0, 32.472]], "sites_fractional": [["Si", 0.9845, 0.9923, 0.4231], ["Si", 0.2796, 0.2863, 0.4156], ["Si", 0.974, 0.4891, 0.4153], ["Si", 0.2575, 0.7489, 0.425], ["Si", 0.4606, 0.9757, 0.42], ["Si", 0.7831, 0.276, 0.4116], ["Si", 0.5041, 0.5021, 0.4189], ["Si", 0.7737, 0.7765, 0.4267], ["Si", 0.1261, 0.3839, 0.3757], ["Si", 0.3707, 0.1255, 0.3771], ["Si", 0.1206, 0.8691, 0.3819], ["Si", 0.3758, 0.6284, 0.3777], ["Si", 0.6312, 0.3824, 0.374], ["Si", 0.8846, 0.124, 0.3748], ["Si", 0.6269, 0.8793, 0.3828], ["Si", 0.8662, 0.6352, 0.3769], ["Si", 0.0068, 0.252, 0.3343], ["Si", 0.2446, 0.9962, 0.3369], ["Si", 0.0006, 0.7507, 0.336], ["Si", 0.2531, 0.5051, 0.3346], ["Si", 0.5017, 0.2499, 0.3357], ["Si", 0.7476, 0.0006, 0.3365], ["Si", 0.5044, 0.7543, 0.3371], ["Si", 0.752, 0.5067, 0.3334], ["Si", 0.125, 0.125, 0.2932], ["Si", 0.375, 0.375, 0.2932], ["Si", 0.125, 0.625, 0.2932], ["Si", 0.375, 0.875, 0.2932], ["Si", 0.625, 0.125, 0.2932], ["Si", 0.875, 0.375, 0.2932], ["Si", 0.625, 0.625, 0.2932], ["Si", 0.875, 0.875, 0.2932], ["Si", 0.0, 0.0, 0.2513], ["Si", 0.25, 0.25, 0.2513], ["Si", 0.0, 0.5, 0.2513], ["Si", 0.25, 0.75, 0.2513], ["Si", 0.5, 0.0, 0.2513], ["Si", 0.75, 0.25, 0.2513], ["Si", 0.5, 0.5, 0.2513], ["Si", 0.75, 0.75, 0.2513], ["Si", 0.125, 0.375, 0.2094], ["Si", 0.375, 0.125, 0.2094], ["Si", 0.125, 0.875, 0.2094], ["Si", 0.375, 0.625, 0.2094], ["Si", 0.625, 0.375, 0.2094], ["Si", 0.875, 0.125, 0.2094], ["Si", 0.625, 0.875, 0.2094], ["Si", 0.875, 0.625, 0.2094], ["Si", 0.0, 0.25, 0.1675], ["Si", 0.25, 0.0, 0.1675], ["Si", 0.0, 0.75, 0.1675], ["Si", 0.25, 0.5, 0.1675], ["Si", 0.5, 0.25, 0.1675], ["Si", 0.75, 0.0, 0.1675], ["Si", 0.5, 0.75, 0.1675], ["Si", 0.75, 0.5, 0.1675], ["Si", 0.125, 0.125, 0.1256], ["Si", 0.375, 0.375, 0.1256], ["Si", 0.125, 0.625, 0.1256], ["Si", 0.375, 0.875, 0.1256], ["Si", 0.625, 0.125, 0.1256], ["Si", 0.875, 0.375, 0.1256], ["Si", 0.625, 0.625, 0.1256], ["Si", 0.875, 0.875, 0.1256], ["Si", 0.9975, 0.999, 0.0831], ["Si", 0.2537, 0.2441, 0.0845], ["Si", 0.9996, 0.498, 0.0834], ["Si", 0.2518, 0.7483, 0.0844], ["Si", 0.5031, 0.9993, 0.0815], ["Si", 0.7475, 0.2485, 0.0817], ["Si", 0.5011, 0.4986, 0.0845], ["Si", 0.7554, 0.7468, 0.0855], ["Si", 0.1263, 0.3674, 0.0439], ["Si", 0.3727, 0.1216, 0.0389], ["Si", 0.123, 0.8689, 0.0437], ["Si", 0.3787, 0.6261, 0.0428], ["Si", 0.6172, 0.3716, 0.0406], ["Si", 0.8763, 0.1286, 0.0373], ["Si", 0.6343, 0.8674, 0.0415], ["Si", 0.8704, 0.621, 0.0422], ["Si", 0.0306, 0.2292, 0.9974], ["Si", 0.2236, 0.0082, 0.0012], ["Si", 0.9917, 0.752, 0.0018], ["Si", 0.2735, 0.4735, 0.0066], ["Si", 0.4764, 0.2669, 0.9966], ["Si", 0.8019, 0.9501, 0.0043], ["Si", 0.5256, 0.7248, 0.0006], ["Si", 0.7244, 0.5168, 0.0012], ["B", 0.4781, 0.9516, 0.8847], ["B", 0.0199, 0.3803, 0.5101], ["N", 0.1144, 0.2341, 0.6663], ["N", 0.0908, 0.0476, 0.557], ["N", 0.4963, 0.2759, 0.8653], ["N", 0.0629, 0.8067, 0.5906], ["B", 0.5323, 0.1102, 0.4909], ["N", 0.5158, 0.238, 0.4795], ["B", 0.4268, 0.6122, 0.6487], ["O", 0.2144, 0.1815, 0.6011], ["B", 0.8532, 0.6901, 0.8213], ["N", 0.4776, 0.0096, 0.9251], ["N", 0.551, 0.3871, 0.6018], ["B", 0.4329, 0.1484, 0.5788], ["B", 0.4147, 0.3962, 0.679], ["B", 0.0715, 0.7554, 0.7052], ["N", 0.2123, 0.2638, 0.4642], ["B", 0.1013, 0.5252, 0.7245], ["B", 0.0795, 0.9468, 0.7349], ["B", 0.6352, 0.3107, 0.6972], ["N", 0.2836, 0.9295, 0.9591], ["N", 0.9024, 0.4454, 0.5128], ["B", 0.8551, 0.1371, 0.8063], ["B", 0.376, 0.6767, 0.5768], ["N", 0.0761, 0.9407, 0.9272], ["B", 0.049, 0.9566, 0.5928], ["B", 0.2982, 0.7204, 0.5075], ["O", 0.063, 0.0844, 0.4543], ["B", 0.6862, 0.6494, 0.469], ["B", 0.5499, 0.3978, 0.7666], ["N", 0.1275, 0.4552, 0.4988], ["B", 0.5154, 0.7814, 0.6982], ["O", 0.9775, 0.2749, 0.7241], ["B", 0.0034, 0.2087, 0.6894], ["B", 0.8356, 0.04, 0.5818], ["B", 0.8873, 0.3805, 0.9539], ["O", 0.6174, 0.6136, 0.9871], ["B", 0.9569, 0.8777, 0.932], ["O", 0.825, 0.6975, 0.7247], ["N", 0.1196, 0.791, 0.6655], ["B", 0.962, 0.3921, 0.7386], ["B", 0.5846, 0.3663, 0.8488], ["B", 0.7293, 0.0952, 0.5399], ["B", 0.2168, 0.0896, 0.5702], ["B", 0.6537, 0.9129, 0.7413], ["N", 0.6486, 0.4602, 0.8694], ["N", 0.8895, 0.5976, 0.789], ["B", 0.5585, 0.7875, 0.9184], ["B", 0.4146, 0.9149, 0.9511], ["B", 0.9948, 0.1248, 0.5362], ["N", 0.3278, 0.8535, 0.5148], ["O", 0.1488, 0.063, 0.8367], ["N", 0.8574, 0.4649, 0.7244], ["B", 0.6417, 0.2751, 0.4722], ["B", 0.2312, 0.3796, 0.4895], ["B", 0.3484, 0.9041, 0.5563], ["N", 0.5248, 0.3199, 0.6739], ["N", 0.3693, 0.3711, 0.9779], ["O", 0.8966, 0.8224, 0.9011], ["B", 0.0016, 0.5281, 0.796], ["N", 0.1175, 0.1096, 0.9794], ["N", 0.2173, 0.5108, 0.9586], ["O", 0.8734, 0.8152, 0.8159], ["N", 0.5754, 0.571, 0.461], ["B", 0.6326, 0.0962, 0.6183], ["N", 0.6936, 0.382, 0.4882], ["N", 0.6915, 0.0605, 0.6583], ["N", 0.9829, 0.2982, 0.9504], ["N", 0.8749, 0.3822, 0.4383], ["B", 0.4282, 0.3333, 0.4722], ["B", 0.1303, 0.575, 0.4762], ["O", 0.067, 0.6742, 0.9672], ["N", 0.1143, 0.4646, 0.6843], ["B", 0.7862, 0.7519, 0.8949], ["N", 0.5259, 0.4824, 0.5404], ["N", 0.9426, 0.6655, 0.5366], ["O", 0.7834, 0.9082, 0.7432], ["B", 0.5665, 0.1066, 0.9318], ["N", 0.476, 0.7065, 0.7301], ["B", 0.0969, 0.0717, 0.9364], ["O", 0.039, 0.3617, 0.8794], ["N", 0.4083, 0.5805, 0.6058], ["B", 0.5355, 0.5299, 0.5927], ["N", 0.3541, 0.5179, 0.8315], ["B", 0.3782, 0.9119, 0.4791], ["O", 0.351, 0.6317, 0.8955], ["B", 0.0477, 0.2778, 0.9105], ["N", 0.4294, 0.5309, 0.6828], ["N", 0.3288, 0.4102, 0.8986], ["B", 0.3755, 0.8314, 0.6322], ["B", 0.7853, 0.1533, 0.6715], ["N", 0.9948, 0.846, 0.7272], ["B", 0.0549, 0.4859, 0.873], ["O", 0.039, 0.5874, 0.4469], ["O", 0.8798, 0.888, 0.4385], ["O", 0.6714, 0.1025, 0.9061], ["O", 0.7136, 0.1978, 0.4476], ["B", 0.9664, 0.034, 0.6445], ["B", 0.5937, 0.7376, 0.6261], ["N", 0.5189, 0.0384, 0.8509], ["N", 0.5998, 0.3532, 0.8049], ["B", 0.8238, 0.401, 0.4804], ["N", 0.3599, 0.8617, 0.4375], ["B", 0.3072, 0.4252, 0.9415], ["B", 0.1787, 0.3487, 0.6756], ["N", 0.3156, 0.1799, 0.8675], ["N", 0.3433, 0.0433, 0.5642], ["N", 0.866, 0.0882, 0.5404], ["B", 0.3528, 0.755, 0.889], ["O", 0.3086, 0.9085, 0.6541], ["N", 0.5806, 0.9508, 0.7742], ["B", 0.4566, 0.5823, 0.7237], ["N", 0.367, 0.8088, 0.5878], ["B", 0.402, 0.5139, 0.5235], ["B", 0.8531, 0.5898, 0.7444], ["B", 0.4009, 0.5174, 0.7959], ["B", 0.1901, 0.1351, 0.8678], ["N", 0.7976, 0.6553, 0.861], ["N", 0.514, 0.1586, 0.6144], ["N", 0.4734, 0.7441, 0.6533], ["B", 0.8396, 0.9329, 0.8268], ["N", 0.4075, 0.3758, 0.4292], ["N", 0.0336, 0.2392, 0.5106], ["N", 0.6812, 0.7728, 0.9166], ["N", 0.9185, 0.9826, 0.608], ["N", 0.6041, 0.8793, 0.7004], ["B", 0.0736, 0.7346, 0.6295], ["O", 0.0695, 0.5671, 0.9049], ["B", 0.3454, 0.5238, 0.8741], ["N", 0.2236, 0.6748, 0.4725], ["N", 0.0585, 0.4585, 0.7616], ["B", 0.658, 0.9292, 0.6634], ["O", 0.025, 0.6138, 0.6319], ["N", 0.7568, 0.2848, 0.6783], ["B", 0.8637, 0.575, 0.521], ["B", 0.1514, 0.1459, 0.6353], ["B", 0.2001, 0.8875, 0.9263], ["O", 0.0885, 0.0096, 0.7714], ["N", 0.7079, 0.0756, 0.5835], ["N", 0.4662, 0.8209, 0.8827], ["O", 0.6594, 0.8453, 0.6292], ["B", 0.6542, 0.0453, 0.8692], ["N", 0.3534, 0.4155, 0.4986], ["O", 0.0948, 0.6503, 0.7265], ["B", 0.8668, 0.8187, 0.7333], ["B", 0.0558, 0.0334, 0.8099], ["B", 0.1184, 0.5826, 0.9428], ["B", 0.1777, 0.92, 0.6667], ["O", 0.5592, 0.1949, 0.9614], ["B", 0.1027, 0.1928, 0.4756], ["B", 0.3723, 0.299, 0.8796], ["N", 0.1096, 0.164, 0.9043], ["N", 0.1041, 0.0143, 0.6369], ["N", 0.9162, 0.1178, 0.674], ["B", 0.6909, 0.2937, 0.7787], ["O", 0.6224, 0.6325, 0.6046], ["N", 0.4823, 0.803, 0.9576], ["O", 0.2406, 0.8152, 0.895], ["O", 0.1705, 0.9709, 0.7076], ["B", 0.999, 0.7376, 0.5616], ["O", 0.6387, 0.0824, 0.5117], ["O", 0.4335, 0.2553, 0.5544], ["N", 0.7995, 0.4546, 0.9615], ["N", 0.4616, 0.0137, 0.4725], ["N", 0.9228, 0.0373, 0.8213], ["B", 0.6331, 0.4998, 0.5025], ["B", 0.0168, 0.5095, 0.655], ["B", 0.7207, 0.5529, 0.8648], ["N", 0.632, 0.3324, 0.7398], ["N", 0.4589, 0.4919, 0.7591], ["B", 0.8374, 0.3959, 0.6835], ["B", 0.506, 0.3581, 0.5625], ["O", 0.0529, 0.5314, 0.8346], ["N", 0.3502, 0.6329, 0.5354], ["O", 0.9105, 0.4375, 0.6516], ["N", 0.9041, 0.8671, 0.976], ["B", 0.4454, 0.1565, 0.8553], ["N", 0.7918, 0.2237, 0.7909], ["B", 0.6025, 0.9736, 0.8137], ["N", 0.7148, 0.9704, 0.8403], ["O", 0.3046, 0.3391, 0.6756], ["N", 0.7344, 0.5987, 0.5061], ["B", 0.5322, 0.2888, 0.6303]]}, "definitions": "The barrier for holes is the channel's valence edge less the insulator's, and that for electrons is the insulator's conduction edge less the channel's. By our own rule, the glass's valence edge passes over one filled level for every 20 anions, which in oxides usually puts it 0.2 to 0.7 eV under the highest, and with nitrogen can put it further. Its conduction edge passes over up to as many empty levels that are spread over fewer than ten atoms.", "notes_on_the_results": {"why_null": "Most of this design's stacks have no gap, so charge can cross their interfaces and pin the line-up. The mean barriers are left null, as are those of each stack with no gap."}, "run_times": ["r²SCAN and HSE06 on the channel's crystal in our DFT code (8 atoms): 26 s on 16 vCPUs (Intel Xeon).", "melt, quench and vibrations of the glass with PET-MAD, 6 runs (150 atoms): 3,141 to 7,347 s each on 4 vCPUs (AMD EPYC).", "r²SCAN relaxation of the glass in our DFT code, 6 runs (150 atoms): 185 to 853 s each on 16 vCPUs (AMD EPYC, Intel Xeon).", "levels of the glass in our DFT code, once with HSE06 and twice with dielectric-dependent PBE0, 6 runs (150 atoms): 237 to 1,122 s each on 16 vCPUs (AMD EPYC, Intel Xeon).", "melt and quench of the insulator on the channel with PET-MAD, 10 runs (271 atoms): 651 to 1,936 s each on 16 vCPUs (AMD EPYC, Intel Xeon).", "r²SCAN relaxation of the stack in our DFT code, 10 runs (271 atoms): 201 to 418 s each on 16 vCPUs (Intel Xeon)."]}